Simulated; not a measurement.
{"formula": "Cs2O2", "space_group": "Immm", "property": "point defect", "of": {"defect": "Cl on O's site"}, "method": {"name": "r²SCAN+rVV10 supercell at one k-point, searched from several starting structures in PBEsol, corrected for its size, and set against HSE06's band edges", "program": "VASP 6.6.1, with our DFT code for the band edges and the permittivity, and pydefect 0.10.1 for the correction"}, "notes": ["Charges from +1 to −1 were calculated, in a supercell of 48 atoms whose images lie 9.8 Å apart. There, at one mean-value k-point, away from Γ, VASP relaxed ten defect structures with PBEsol, and then, with r²SCAN+rVV10, the best at each charge that the defect held. A relaxation stops, often at its first step in the second functional, once it is predicted to gain under 4 meV more in the first or 8 meV in the second, and that gain is counted. One that runs out of steps may have up to 50 meV left. The size correction (after Kumagai and Oba) uses a static permittivity of 6.7 to 7.4 by axis.", "Cl₂ and O₂ are taken as no richer than at 1000 K and 1 bar, and all else is at 0 K.", "The remaining notes are on the crystal's structure and ground state.", "The gap in r²SCAN+rVV10 is typically 20 to 30% too narrow, by our tests."], "caution": "Some of these results are doubtful; see the notes after them.", "values": {"host_band_gap_eV": 3.22, "stable_charges": [0, -1], "transition_levels": [{"charges": "0/-1", "above_valence_band_eV": 1.3, "below_conduction_band_eV": 1.93}], "formation_energy_with_fermi_level_at_valence_band_top_eV": {"+1": 2.3, "0": 1.95, "-1": 3.25}, "formation_energy_with_fermi_level_in_mid_gap_eV": 1.64, "growth_for_these_energies": {"favours_the_defect": "most", "chemical_potentials_from_elements_at_0_K_eV": {"Cl": -3.45, "O": -1.22}, "in_equilibrium_with": ["solid CsCl from the Materials Project"]}, "unpaired_electrons": {"0": 1, "-1": 0}, "capture_of_a_carrier": {"charge_before": 0, "captures": "electron", "zero_phonon_line_eV": 1.93, "relaxation_energy_eV": 0.92, "mean_phonon_energy_meV": 27, "huang_rhys_factor": 33.6, "classical_barrier_to_nonradiative_capture_eV": 0.27, "emission_peak_if_radiative_eV": 1.0, "emission_width_at_300_K_eV": 0.54}}, "structure": {"cell": {"a": 4.258, "b": 6.384, "c": 7.483}, "sites": [["Cs", "4i", 0, 0, 0.2517], ["O", "4g", 0, 0.383, 0]], "relaxed_in": "r²SCAN+rVV10", "starting_structure": "a measured one from the Crystallography Open Database"}, "ground_state": {"method": "r²SCAN+rVV10", "program": "our DFT code", "energy_above_hull_meV_per_atom": 0, "magnetic_order": "none"}, "notes_on_the_results": {"notes": ["Aligned by the mean electrostatic potential, HSE06's valence-band top lies 0.76 eV below r²SCAN+rVV10's, and its conduction-band bottom 0.39 eV above r²SCAN+rVV10's, whose gap is 2.08 eV with the supercell's settings. Unless it is said below, a deep level stays put while those edges move, so its depth changes by that edge's shift.", "No positive state was found to be stable in the gap (though the crossing (+1/0) lies only 0.34 eV inside the valence band).", "At a charge of 0, with one unpaired electron and 83% of the atoms' spin on one O, it has 1 O at 2.61 Å and 2 Cs at 3.08 Å, where O had 1 O at 1.49 Å and 2 Cs at 3.09 Å, and lies 0.7 Å off the site. At a charge of −1, it has 6 Cs at 2.99 to 3.32 Å and 1 O at 3.13 Å, where O had 1 O at 1.49 Å and 6 Cs at 2.92 to 3.09 Å, and lies 1.1 Å off the site.", "At a charge of +1 it or the atoms near it can rearrange, but the best such structure that was found misses being stable by 0.34 eV where it comes nearest: it has 1 O at 1.66 Å, where O had 1 O at 1.49 Å.", "At a charge of 0 the defect can capture an electron from the conduction-band bottom, which frees 1.93 eV. The atoms then move, by 7.0 amu^½ Å in mass-weighted distance, and give 0.92 eV to phonons, so the emission peaks at 1.00 eV. Of that relaxation, 0.32 eV is the correction for the cell's size, mostly for the ions' polarisation beyond it. The motion and its forces are only those within the cell. By the forces that set off that motion, the phonons' mean energy is 27 meV, and so the Huang–Rhys factor is 34. That makes the band 0.38 eV wide at half its height in the cold, and 0.54 eV at 300 K. The two states' parabolas cross 0.27 eV up, which is the classical barrier to capture without light. Any error in HSE06's gap passes into these energies. Stiff modes rule the phonons' mean energy, so the Huang–Rhys factor is a lower bound. The electron is taken from its band's edge, though by this method it first traps itself in this crystal, by perhaps 1.21 eV, which would lower the zero-phonon line by as much. In our tests in GaN, this method's emission peaks were 0.15 to 0.9 eV too low.", "Only the nearest neighbours are listed, so longer bonds may be left out. HSE06 often makes so wide a gap too narrow, by a few tenths of an eV or, in the widest, by over 2 eV, so levels may lie further from one edge or both than is given, and one just inside the true gap may be missed. The edges' error also passes into the formation energies of charged states, and of those with a shallow or localised carrier."], "on_the_method": {"known_error": "Twenty donors' levels were 0.15 eV from measured ones on average, but the seven deeper than 0.1 eV were 0.4 off and the worst 1.4; formation energies were 0.5 eV off for Schottky and Frenkel pairs, nearly all in halides, and a like calculation of neutral oxygen vacancies was 0.8 eV off."}}, "run_times": {"this_property": ["Our DFT code, r²SCAN single point, 2 runs (4 atoms): 4 s (96 k-points) and 6 s (360 k-points) on 4 vCPUs (AMD EPYC).", "Our DFT code, r²SCAN single point with band energies, 3 runs (4 atoms, 96 k-points): from 4 s (bands at 15 k-points) to 7 s (bands at 126 k-points) on 4 vCPUs (AMD EPYC), summing to 15 s.", "Our DFT code, HSE06 single point with band energies (4 atoms, 108 k-points, bands at 2 k-points): 27 s on 16 vCPUs (Intel Xeon).", "Our DFT code, r²SCAN single point with band energies (4 atoms, 192 k-points, bands at 4 k-points): 3 s on 4 vCPUs (AMD EPYC 9R45).", "Our DFT code, r²SCAN DFPT Γ-point phonons, permittivity and Born charges with their ground state (4 atoms, 160 k-points, further k-points of its own for the field's response): 28 s on 4 vCPUs (Intel Xeon 6975P-C).", "pydefect, finite-size charge corrections, 11 runs: 2 s each on 4 vCPUs (AMD EPYC), summing to 22 s.", "Its runs, timed or not, include those on the perfect crystal, and any on an element, but not those behind its hull of competing phases."]}}